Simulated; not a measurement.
{"formula": "ScPd4Au3", "space_group": "I4/mmm", "property": "optical response and colour of a metal", "method": {"name": "r²SCAN", "program": "dft", "known_error": "In our tests on 21 metals, its reflectance near 633 nm missed the measured one by 4 percentage points in the median, but by 19 to 28 in copper, TiN and AuAl₂, and in an earlier test by 38 in VN."}, "notes": ["The spectrum is that of independent particles, without local fields or spin–orbit coupling. The free electrons' damping isn't calculated, but taken as 0.1 eV. The transitions between bands are smeared by 0.1 eV, and their lifetimes, which would smooth peaks and dips, are left out.", "A reflectance is a flat surface's at normal incidence, and the colour is that of its mirror reflection in daylight. They and ε are means over polarisations. The film is free-standing and has that mean ε, and the sunlight is AM1.5G. The sphere is far smaller than the wavelength, and a value for a range is a mean over photon energy. The dip is the lowest clear local minimum from 390 to 750 nm, and its place is only rough.", "r²SCAN puts the filled d bands of Au too high, so any transitions from them begin too low, in a true metal by some tenths of an eV.", "The lowest plasmon is taken as the first energy at which ε₁ rises through zero with an ε₂ under 2, or under 5 if that zero is sharp."], "structure": {"cell": {"a": 4.131, "c": 15.26}, "sites": [["Sc", "2a", 0, 0, 0], ["Pd", "8g", 0, 0.5, 0.1228], ["Au", "2b", 0, 0, 0.5], ["Au", "4e", 0, 0, 0.2521]], "relaxed_in": "r²SCAN", "starting_structure": "a calculated one from the Alexandria database"}, "values": {"unscreened_plasma_energy_of_free_electrons_eV": 3.6, "least_unscreened_plasma_energy_over_polarisations_eV": 3.5, "polarisation_of_plasmon_and_onset": "none, as they are those of the mean ε", "lowest_plasmon_eV": null, "interband_onset_eV": null, "reflectance_percent": {"450 nm": 62, "550 nm": 58, "633 nm": 60, "650 nm": 61}, "permittivity_at_633_nm": {"ε1": -4.0, "ε2": 25}, "dip_in_reflectance": {"wavelength_nm": 560, "reflectance_percent": 58}, "interband_ε2": {"0.5 eV": 50, "0.75 eV": 67, "1 eV": 47, "1.25 eV": 34, "1.5 eV": 34, "2 eV": 24, "3 eV": 13, "5 eV": 5.9}, "plasmonic_quality_−ε1/ε2_at_633_nm": 0.16, "colour_CIELAB": {"L*": 81, "a*": 1, "b*": -2, "C*": 2}, "sunlight_absorbed_by_an_opaque_piece_percent": 38, "daylight_through_a_10_nm_film_percent": 19, "width_of_hyperbolic_range_eV": 0.0, "absorption_of_a_small_sphere_in_water_um2_per_um3": {"400 to 700 nm": 14, "700 to 1350 nm": 4.0}, "mean_interband_ε2_from_800_to_2500_nm": 48}, "ground_state": {"method": "r²SCAN", "program": "dft", "energy_above_hull_meV_per_atom": 9, "magnetic_order": "none"}, "notes_on_the_results": {"notes": ["The free electrons' plasma energy is 3.60 eV (3.5 across c and 3.8 along c). The mean ε₁ first rises through zero at 0.45 eV, but with an ε₂ of 59 that is too damped to count as a plasmon. The mean ε has no plasmon up to 24 eV.", "Up to 8 eV, the mean ε₂ of the transitions between bands has a local peak of 69 at 0.7 eV. It is already over 1 at 0.3 eV, the lowest energy that is looked at, so no onset is given.", "At 633 nm, depending on the polarisation, it reflects 62% across c and 56% along c, a contrast of 7 points by the unrounded values.", "The absorption of a small sphere of it in water has no strong, clear peak between 0.5 and 5 eV, but rises to 89 μm² per μm³ by 5 eV. The sphere's plasmon needs ε₁ near −3.5 and a small ε₂.", "From 2.01 eV to 2.53 eV, ε₁ is negative for one polarisation and positive for another, and that is the widest of several such stretches. But to count as hyperbolic it has to be larger in size than ε₂ in both, and no such range is 0.05 eV wide. Within that stretch it comes nearest at 2.20 eV, where ε is −5.0 + 22i across c and 2.1 + 22i along c."]}, "run_times": {"this_property": ["r²SCAN single point with independent-particle optics (8 atoms, 512 k-points, 136 bands, k·p interpolation between the k-points): 90 s on 4 vCPUs (AMD EPYC)."]}}